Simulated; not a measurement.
{"formula": "CaAcPH2", "space_group": "Cmcm", "property": "electric field gradients and quadrupole couplings", "method": {"name": "r²SCAN", "program": "dft", "known_error": "In our tests on 74 crystals, 83 quadrupole couplings of various elements lay typically 10% from the measured ones, and within 25% four times in five, though small ones can be far off."}, "notes": ["The gradients are for atoms at rest. Vzz is the tensor's principal value of largest size. A coupling is the size of eQVzz/h, for the isotope's tabulated quadrupole moment Q (Stone, IAEA, INDC(NDS)-0833, 2021).", "We haven't compared a gradient at Ac with measurement, so the known error doesn't cover it.", "Our tests had no ²H.", "The values leave out spin–orbit coupling."], "caution": "Some of these results are doubtful; see the notes after them.", "values": {"sites": {"Ca": {"Vzz_1e21_V_per_m2": 2.07, "asymmetry": 0.15, "Vzz_axis": "at 22° to the line to its nearest atom, an H", "isotope": "43Ca", "quadrupole_coupling_size_MHz": 2.04, "highest_NQR_line_MHz": 0.437}, "Ac": {"Vzz_1e21_V_per_m2": -15.6, "asymmetry": 0.17}, "P": {"Vzz_1e21_V_per_m2": 2.3, "asymmetry": 0.68}, "H": {"Vzz_1e21_V_per_m2": 0.074, "asymmetry": 0.91, "isotope": "2H", "quadrupole_coupling_size_MHz": 0.0051, "highest_NQR_line_MHz": 0.005}}}, "structure": {"cell": {"a": 4.113, "b": 12.03, "c": 7.648}, "sites": [["Ca", "4a", 0, 0, 0], ["Ac", "4c", 0, 0.2646, 0.25], ["P", "4c", 0, 0.5622, 0.25], ["H", "8f", 0, 0.1848, 0.5677]], "relaxed_in": "r²SCAN", "starting_structure": "a calculated one from the Alexandria database"}, "ground_state": {"method": "r²SCAN", "program": "dft", "energy_above_hull_meV_per_atom": 21, "magnetic_order": "none"}, "notes_on_the_results": {"notes": ["Among the atoms of Ca, Vzz lies along 2 different directions.", "Where the asymmetry is near 1, Vzz's sign and axis say little.", "The remaining notes are on the crystal's structure and ground state.", "At its size, the gap in r²SCAN is typically 20 to 40% too narrow, by our tests, and can be under half the real one."]}, "run_times": {"this_property": ["r²SCAN single point with electric field gradients (10 atoms, 216 k-points): 23 s on 4 vCPUs (Intel Xeon)."]}}